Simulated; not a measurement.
{"formula": "CH5NTeZn", "space_group": "Pbca", "property": "band gap", "method": {"name": "HSE06, without phonons or spin–orbit coupling, but for the values that name the coupling", "program": "dft", "known_error": "In our tests on 150 semiconductors to which it gave 1 to 4 eV, HSE06 missed the measured gap by 0.3 eV on average, and was up to about 1 eV too narrow in ionic ones."}, "notes": ["HSE06's band edges were sought on its k-mesh, at points where the ground state's bands lie at or near their edges, and where its own levels pointed to a narrower gap. So a place that symmetry doesn't fix is usually taken from those bands, and is only rough.", "The change that spin–orbit coupling makes to the gap is from HSE06 made self-consistent with it.", "HSE06's band edges weren't searched for again with the coupling, so its gap with that may really be narrower.", "In our tests on 16 gaps under 4 eV, HSE06 with the coupling was 0.2 eV narrower than measured on average, and it can be 1 eV narrower in an ionic crystal.", "Coordinates of k are in the reciprocal axes of the conventional cell."], "caution": "The crystal's structure or ground state is in some doubt; see the notes after the results.", "structure": {"cell": {"a": 6.923, "b": 17.571, "c": 7.19}, "sites": [["N", "8c", 0.1223, 0.1164, 0.0742], ["H", "8c", -0.0188, 0.1148, 0.0323], ["H", "8c", 0.1433, 0.5428, 0.1186], ["H", "8c", 0.1284, -0.0005, 0.1594], ["H", "8c", 0.1199, 0.1365, 0.2079], ["H", "8c", 0.2084, 0.0184, 0.9294], ["Zn", "8c", 0.2478, 0.7006, 0.9123], ["C", "8c", 0.2071, 0.0398, 0.0715], ["Te", "8c", 0.1257, 0.174, 0.5717]], "relaxed_in": "r²SCAN+rVV10", "starting_structure": "a measured one from the Crystallography Open Database"}, "values": {"band_gap_eV": 3.88, "gap_type": "direct", "valence_top_at": "near k = (0, 0.39, 0)", "conduction_bottom_at": "near k = (0, 0.39, 0)", "least_direct_gap_eV": 3.88, "band_gap_with_spin_orbit_eV": 3.65, "least_direct_gap_with_spin_orbit_eV": 3.65}, "ground_state": {"method": "r²SCAN+rVV10", "program": "dft", "energy_above_hull_meV_per_atom": 36, "band_gap_eV": 3.32, "band_gap_with_spin_orbit_eV": 3.12, "magnetic_order": "none"}, "notes_on_the_results": {"notes": ["The valence bands are as high at Γ, to within 0.01 eV.", "The remaining notes are on the crystal's structure and ground state.", "The crystal's relaxation moved far from the starting structure.", "Its volume ends 7% smaller and its cell's b ends 7% shorter than in the measured structure from which it began. The calculation leaves out thermal and zero-point expansion.", "The ground state's band edges weren't searched for again with spin–orbit coupling, so its gap with that may be too wide."]}, "run_times": {"this_property": ["HSE06 single point with band energies, 2 runs (72 atoms): 31 s (9 k-points, bands at 2 k-points) and 49 s (8 k-points, bands at 6 k-points) on 32 vCPUs (AMD EPYC).", "HSE06+SOC single point with band energies (72 atoms, 9 k-points, bands at 2 k-points): 3.1 min on 32 vCPUs (AMD EPYC).", "Together these used 2.4 vCPU-hours."]}}